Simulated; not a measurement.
{"formula": "SrCaSn2O6", "space_group": "Pmn2_1", "property": "quasiparticle band gap", "method": {"name": "G₀W₀ from r²SCAN, without phonons or spin–orbit coupling, but for the values that name the coupling", "program": "dft", "known_error": "In our tests on 25 oxides such as SnO₂, CaO and LaAlO₃, G₀W₀ from r²SCAN missed 12 measured band gaps by 0.4 eV on average, either way, and lay 0.3 above 13 edges of absorption."}, "notes": ["For the gap with spin–orbit coupling, each band edge is moved as the coupling moves it in r²SCAN.", "Excitons absorb light below this gap: by some tens of meV in a covalent semiconductor, by up to several tenths of an eV in an oxide, and by 1 to 4 eV where molecular ions or separate groups, such as NO₂⁻ or VO₄³⁻, hold them.", "The DFT code gives the quasiparticle levels, and our own scripts extrapolate them in plane waves and k-points and interpolate them onto a denser mesh of k-points.", "Coordinates of k are in the reciprocal axes of the conventional cell."], "structure": {"cell": {"a": 7.989, "b": 5.718, "c": 5.622}, "sites": [["Sr", "2a", 0, 0.218, 0], ["Ca", "2a", 0, 0.698, 0.4785], ["Sn", "4b", 0.2493, 0.7526, 0.9925], ["O", "2a", 0, 0.2821, 0.5675], ["O", "2a", 0, 0.7719, 0.8938], ["O", "4b", 0.2009, 0.9524, 0.2926], ["O", "4b", 0.2068, 0.4676, 0.2087]], "relaxed_in": "r²SCAN", "starting_structure": "a calculated one from the Open Quantum Materials Database"}, "values": {"band_gap_eV": 4.41, "gap_type": "indirect", "valence_top_at": "zone-boundary point k = (0, 0.5, 0.5)", "conduction_bottom_at": "Γ", "least_direct_gap_eV": 4.48, "least_direct_gap_at": "Γ", "numerical_error_eV": 0.06, "quasiparticle_weight_at_valence_top": 0.77, "quasiparticle_weight_at_conduction_bottom": 0.83, "gap_between_the_same_states_in_r²SCAN_eV": 2.91, "gap_between_the_same_states_with_bare_exchange_eV": 11.7, "band_gap_with_spin_orbit_eV": 4.42, "least_direct_gap_with_spin_orbit_eV": 4.48}, "ground_state": {"method": "r²SCAN", "program": "dft", "energy_above_hull_meV_per_atom": 10, "band_gap_eV": 2.91, "band_gap_with_spin_orbit_eV": 2.91, "magnetic_order": "none"}, "notes_on_the_results": {"notes": ["On 32 k-points, with the screening and the empty bands cut off at 100 eV, G₀W₀'s gap is an unconverged 4.19 eV. Extrapolating the mesh, from 8 and 32 points, changes that by −0.01 eV. Extrapolating the basis, by runs with harder PAW files and cutoffs of up to 260 eV on a coarser mesh, and by a remainder that is fitted to higher cutoffs in small cells, changes it by +0.24 eV. The numerical error is about ±0.06 eV, mostly from the basis.", "Spin–orbit coupling changes r²SCAN's gap by under 0.02 eV."]}, "run_times": {"this_property": ["G₀W₀@r²SCAN quasiparticle energies with their ground state, 4 runs (20 atoms): from 18 s (2 k-points, 667 bands, 100 eV screening cutoff) to 68 s (8 k-points, 667 bands, 100 eV screening cutoff) on 4 vCPUs (Intel Xeon), summing to 3.2 min.", "G₀W₀@r²SCAN quasiparticle energies with their ground state, 2 runs (20 atoms): 77 s (2 k-points, 2,544 bands, 260 eV screening cutoff) and 2.7 min (32 k-points, 667 bands, 100 eV screening cutoff) on 16 vCPUs (Intel Xeon).", "r²SCAN single point with band energies, 2 runs (20 atoms, 36 k-points): 15 s (bands at 1 k-point) and 20 s (bands at 6 k-points) on 4 vCPUs (Intel Xeon).", "r²SCAN+SOC single point with band energies (20 atoms, 36 k-points, with a search for the band edges over many further k-points): 39 s on 16 vCPUs (Intel Xeon).", "Together these used 89 vCPU-minutes."]}}